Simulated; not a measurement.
{"formula": "Zn2InGa2", "space_group": "I4/mmm", "property": "surface energy and work function", "of": {"face": "(1 1 2)", "termination": "Zn, with InGa2 at 0.52 Å beneath it as cut"}, "method": {"name": "r²SCAN on a slab", "program": "dft", "known_error": "In our r²SCAN tests, work functions were 0.2 eV too low on average and up to 0.7 (37 faces of 16 crystals), and five elements' mean surface energies within 21% of measurement; compounds' are untested."}, "notes": ["The surface stress is rough: in our test on one face of a metal, it went from 0.8 to 1.9 N/m with the mesh and the thickness.", "The cut breaks 10.9 Zn–Ga (2.63 Å), 10.9 Zn–In (3.05 Å) and 5.5 Ga–Ga (2.79 Å) bonds per nm², for the two new faces together.", "The slab is bare and stoichiometric. A learned potential (PET-OMat) chose its cut and starting positions, from which r²SCAN relaxed it. A reconstruction may have been missed, and no other thickness was tried."], "values": {"surface_energy_J_per_m2": 0.59, "work_function_eV": 4.2, "tensile_surface_stress_averaged_over_directions_N_per_m": 1.4, "outer_atoms_move_out_from_slab_middle_A": {"Zn": -0.32}}, "structure": {"cell": {"a": 3.952, "c": 11.831}, "sites": [["Zn", "4e", 0, 0, 0.3964], ["In", "2a", 0, 0, 0], ["Ga", "4d", 0, 0.5, 0.25]], "relaxed_in": "r²SCAN", "starting_structure": "a calculated one from the Alexandria database", "slab": {"atoms": 30, "thickness_A": 15.2, "surface_cell": {"a": 5.59, "b": 6.54, "gamma": 90.0}}}, "ground_state": {"method": "r²SCAN", "program": "dft", "energy_above_hull_meV_per_atom": 55, "magnetic_order": "none"}, "run_times": {"this_property": ["The learned potential PET-OMat, first guess at the structure, which DFT may not use (5 atoms): 9 s on 4 vCPUs (AMD EPYC).", "The learned potential PET-OMat, screening and relaxations of candidate slabs, 3 runs (at most 112 atoms): from 41 s (1 face) to 9.8 min (12 faces) on 16 vCPUs (AMD EPYC), summing to 11 min.", "r²SCAN relaxation in a fixed cell, 5 runs (cell with vacuum): from 14 s (15 atoms, 100 k-points, 5 steps) to 1.8 min (40 atoms, 30 k-points, 4 steps) on 16 vCPUs, summing to 4.0 min.", "r²SCAN single point, 6 runs: from 25 s (30 atoms, 98 k-points, cell with vacuum) to 69 s (40 atoms, 63 k-points, cell with vacuum) on 16 vCPUs, summing to 4.3 min.", "r²SCAN single point, 4 runs: from 63 s (5 atoms, 2,156 k-points) to 1.9 min (5 atoms, 2,340 k-points) on 4 vCPUs (Intel Xeon), summing to 6.6 min.", "Together these used 5.7 vCPU-hours.", "These runs were for 5 cuts of its faces together."]}}